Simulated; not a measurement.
{"formula": "DyPd2Ga", "space_group": "Pnma", "property": "surface energy and work function", "of": {"face": "(1 0 1)", "termination": "Dy, with Dy at 0.26 Å and Pd2Ga at 0.52 Å beneath it as cut"}, "method": {"name": "r²SCAN on a slab", "program": "our DFT code", "known_error": "In our r²SCAN tests, work functions were 0.2 eV too low on average and up to 0.7 (37 faces of 16 crystals), and five elements' mean surface energies within 21% of measurement; compounds' are untested."}, "notes": ["The surface stress is rough: in our test on one face of a metal, it went from 0.8 to 1.9 N/m with the mesh and the thickness.", "The cut breaks 12.3 Dy–Pd (3.02 to 3.18 Å), 9.2 Dy–Ga (2.99 to 3.04 Å), 6.1 Pd–Ga (2.52 Å) and 6.1 Pd–Pd (3.04 Å) bonds per nm², for the two new faces together.", "The slab is bare and stoichiometric. A learned potential (PET-OMat) chose its cut and starting positions, from which r²SCAN relaxed it. A reconstruction may have been missed, and no other thickness was tried.", "The remaining notes are on the crystal's structure and ground state.", "Dy is calculated as trivalent, with its 4f electrons held in the core, so their moment and levels are left out. Its PAW file is pslibrary's, regenerated with an added f projector that was set by agreement with VASP."], "values": {"surface_energy_J_per_m2": 1.28, "work_function_eV": 3.18, "tensile_surface_stress_averaged_over_directions_N_per_m": 0.6, "outer_atoms_move_out_from_slab_middle_A": {"Dy": -0.23}}, "structure": {"cell": {"a": 7.309, "b": 7.099, "c": 5.57}, "sites": [["Dy", "4c", 0.0294, 0.25, 0.1452], ["Pd", "8d", 0.1828, 0.0516, 0.5886], ["Ga", "4c", 0.3834, 0.25, 0.857]], "relaxed_in": "r²SCAN", "starting_structure": "a calculated one from the Materials Project", "slab": {"atoms": 48, "thickness_A": 13.3, "surface_cell": {"a": 7.1, "b": 9.19, "gamma": 90.0}}}, "ground_state": {"method": "r²SCAN", "program": "our DFT code", "energy_above_hull_meV_per_atom": 0, "magnetic_order_without_4f_moments": "none"}, "run_times": {"this_property": ["The learned potential PET-OMat, first guess at the structure, which DFT may not use (16 atoms): 9 s on 4 vCPUs (AMD EPYC).", "The learned potential PET-OMat, screening and relaxations of candidate slabs, 3 runs (at most 112 atoms): from 64 s (1 face) to 2.9 min (12 faces) on 16 vCPUs, summing to 5.2 min.", "Our DFT code, r²SCAN relaxation in a fixed cell, 4 runs (cell with vacuum): from 47 s (32 atoms, 42 k-points, 4 steps) to 2.3 min (48 atoms, 24 k-points, 5 steps) on 16 vCPUs (Intel Xeon), summing to 5.8 min.", "Our DFT code, r²SCAN single point, 7 runs: from 21 s (16 atoms, 768 k-points) to 2.1 min (48 atoms, 48 k-points, cell with vacuum) on 16 vCPUs, summing to 8.2 min.", "Together these used 5.1 vCPU-hours.", "These runs were for 4 cuts of its faces together."]}}